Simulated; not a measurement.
{"formula": "Ca2Mn2O5", "space_group": "Pbam", "property": "relaxed structure and formation energy", "method": {"name": "r²SCAN+U (U = 1.7 eV on Mn)", "program": "dft", "known_error": "On oxides and halides with a U in our tests, it missed measured formation enthalpies by 0.03 eV per atom and volumes by 1% on average. Its competing phases and elements may have used any of our builds. Put on one zero, their energies agreed within 0.13 meV per atom in nine of ten, but about one magnetic run in fifty ended in another state."}, "notes": ["A learned potential took the relaxation's first steps, and DFT finished it. No distortion of lower symmetry was looked for, except any that an order of spins or orbitals brings, so the crystal may be unstable against one.", "The hull is built from a list of measured and predicted phases of these elements, in the same method. Most of those were relaxed by a learned potential and then loosely by DFT, which in a few left the potential's cell as it was.", "The energies of the metals with a U, and of O₂, F₂ and Cl₂, each have a shift that is fitted to measured formation enthalpies.", "A label such as O1 counts that element's sites, in the structure's order.", "The formation energy is relative to fcc Ca, Mn's fitted energy and O₂'s fitted energy.", "Its gap is called direct or indirect in the zone of the magnetic cell, which is twice as large as the crystal's primitive cell and folds its bands.", "In our tests on oxides, the gap in r²SCAN with a U missed measured ones by 0.5 eV on average, and was about as often too wide as too narrow.", "r²SCAN+U can choose the wrong magnetic order, or give one to a crystal that really has none."], "caution": "Some of these results are doubtful; see the notes after them.", "structure": {"cell": {"a": 5.408, "b": 10.118, "c": 3.767}, "sites": [["Ca", "4g", 0.1818, 0.1368, 0], ["Mn", "4h", 0.2138, 0.3851, 0.5], ["O", "2b", 0, 0, 0.5], ["O", "4g", 0.2112, 0.3974, 0], ["O", "4h", 0.0808, 0.7109, 0.5]], "relaxed_in": "r²SCAN+U (U = 1.7 eV on Mn)", "before_relaxation": {"source": "a calculated one from the Materials Project", "space_group": "Pbam", "cell": {"a": 5.48, "b": 10.377, "c": 3.834}, "sites": [["Ca", "4g", 0.195, 0.1292, 0], ["Mn", "4h", 0.2209, 0.3789, 0.5], ["O", "2b", 0, 0, 0.5], ["O", "4g", 0.2099, 0.4003, 0], ["O", "4h", 0.0819, 0.7101, 0.5]]}}, "values": {"formation_energy_eV_per_atom": -2.62, "energy_above_hull_meV_per_atom": 33, "band_gap_eV": 2.2, "gap_is_direct": false, "least_direct_gap_eV": 2.21, "density_g_per_cm3": 4.35, "volume_Å3_per_atom": 11.45, "magnetic_order": "antiferromagnetic", "kind_of_order_is_decided_in_this_method": true, "net_moment_μB_per_formula_unit": 0.0, "dimensions_of_bonding": 3, "is_polar": false, "nearest_neighbours_Å": {"Mn–O": 1.87, "Ca–O": 2.4}, "neighbours": {"Ca": "10 O at 2.40 to 2.88 Å", "Mn": "5 O at 1.87 to 2.08 Å [MnO₅ square pyramid]", "O1": "2 Mn at 1.94 Å (180° apart) and 4 Ca at 2.54 Å", "O2": "2 Mn at 1.89 Å (172° apart) and 4 Ca at 2.49 to 2.88 Å", "O3": "2 Mn at 1.87 and 2.08 Å (154° apart) and 4 Ca (2 at 2.40 and 2 at 2.82 Å)"}, "shortest_distances_of_other_pairs_Å": {"Ca–Mn": 3.14, "Mn–Mn": 3.28, "Ca–Ca": 3.39}, "lowest_mixture_of_other_formulas": [{"formula": "CaMn2O4", "space_group": "Pbcm", "share_of_atoms": 0.778, "formation_energy_eV_per_atom": -2.469}, {"formula": "CaO", "space_group": "Fm-3m", "share_of_atoms": 0.222, "formation_energy_eV_per_atom": -3.293, "structure_is_from": "the Materials Project"}], "energy_above_that_mixture_meV_per_atom": 33}, "notes_on_the_results": {"notes": ["Through its 10 O, Ca shares faces with 5 Ca and 4 Mn, edges with 1 Ca and 4 Mn, and corners with 10 Ca. Through its 5 O, Mn shares faces with 4 Ca, edges with 4 Ca, and corners with 5 Mn (Mn–O–Mn 154 to 180°).", "Another structure of this formula, one from the Materials Project in space group Cm, lies 38 meV per atom above the crystal.", "The relaxed crystal is itself among the listed phases, one from the Materials Project, and the Materials Project or the COD lists a sample in its space group.", "Occupations of the d shells' natural orbitals, out of 1 for each spin, with U = 1.7 eV on Mn: Mn, majority 1.00, 0.99 × 2, 0.94, 0.46 and minority 0.26, 0.14, 0.12, 0.11, 0.10.", "The electrons with a U may settle in several states, and this is the lowest that a search found in this cell."]}, "run_times": {"relaxation_and_ground_state": ["r²SCAN+U single point, 8 runs (spin-polarised): from 11 s (18 atoms, 48 k-points) to 32 s (18 atoms, 108 k-points, light settings) on 4 vCPUs (AMD EPYC), summing to 2.6 min.", "r²SCAN+U single point, 15 runs (spin-polarised): from 9 s (18 atoms, 108 k-points, light settings) to 28 s (36 atoms, 96 k-points) on 16 vCPUs, summing to 4.0 min.", "r²SCAN+U search for the lowest filling of the orbitals, 2 runs (spin-polarised, light settings): 16 s (36 atoms, 8 k-points) and 19 s (18 atoms, 18 k-points) on 4 vCPUs (AMD EPYC).", "r²SCAN+U relaxation, 4 runs (spin-polarised): from 15 s (36 atoms, 24 k-points, 6 steps) to 31 s (36 atoms, 32 k-points, 7 steps) on 16 vCPUs (AMD EPYC), summing to 94 s.", "r²SCAN+U single point with band energies, 4 runs (36 atoms, 96 k-points, spin-polarised): from 32 s (bands at 15 k-points) to 40 s (bands at 59 k-points) on 16 vCPUs (AMD EPYC), summing to 2.4 min.", "Together these used 2.3 vCPU-hours."]}}